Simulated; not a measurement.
{"formula": "C16H12N2", "space_group": "P2_1/c", "property": "Bader charges", "method": {"name": "r²SCAN+rVV10, with Bader's analysis of the density", "program": "our DFT code", "known_error": "In our tests on over 100 crystals, our DFT code's and VASP's mean charges of an element differed by 0.01 e in the median, and by about 0.3 e at most, in perchlorates, where our DFT code's match a calculation with all the electrons."}, "notes": ["Sites are numbered by element in the order of the structure's list, and are given only where an element's atoms differ by 0.05 e or more.", "A Bader charge is not an oxidation state: in a salt it's usually smaller, and in an alloy it also counts how the atoms share the space.", "Our own script averages the atoms' charges, and gives any maximum of the density on a bond between two like atoms of a non-metal or metalloid to those atoms.", "The remaining notes are on the crystal's structure and ground state.", "In a crystal of molecules, the gap in r²SCAN+rVV10 was typically 35 to 45% narrower than by G₀W₀ in our tests."], "structure": {"cell": {"a": 7.67, "b": 5.757, "c": 14.761, "beta": 117.59}, "sites": [["C", "4e", 0.0623, 0.0603, 0.4781], ["C", "4e", 0.1255, 0.0373, 0.2365], ["C", "4e", 0.2774, 0.0373, 0.5498], ["C", "4e", 0.3255, 0.0115, 0.3105], ["C", "4e", 0.3786, 0.2166, 0.6176], ["C", "4e", 0.3786, 0.6666, 0.0523], ["C", "4e", 0.4242, 0.1921, 0.3789], ["C", "4e", 0.4246, 0.6941, 0.8125], ["H", "4e", 0.0216, 0.2438, 0.4648], ["H", "4e", 0.0282, 0.5186, 0.9043], ["H", "4e", 0.3016, 0.1238, 0.1151], ["H", "4e", 0.3016, 0.6963, 0.4979], ["H", "4e", 0.3443, 0.1516, 0.8775], ["H", "4e", 0.347, 0.6666, 0.2597], ["N", "4e", 0.0357, 0.5564, 0.3266]], "relaxed_in": "r²SCAN+rVV10", "starting_structure": "a measured one from the Crystallography Open Database"}, "values": {"mean_charges_e": {"C": 0.12, "H": 0.06, "N": -1.31}, "charges_of_unlike_sites_e": {"C1": 0.03, "C2": 0.92, "C3": -0.01, "C4": 0.09, "C5": -0.03, "C6": -0.03, "C7": -0.02, "C8": -0.01, "H1": 0.02, "H2": 0.04, "H3": 0.06, "H4": 0.09, "H5": 0.1, "H6": 0.08}, "mean_basin_volumes_Å3": {"C": 10.2, "H": 6.7, "N": 22.1}}, "ground_state": {"method": "r²SCAN+rVV10", "program": "our DFT code", "energy_above_hull_meV_per_atom": 208, "magnetic_order": "none"}, "notes_on_the_results": {"notes": ["The remaining notes are on the crystal's structure and ground state.", "Its volume ends 6% smaller than in the measured structure from which it began. The calculation leaves out thermal and zero-point expansion."]}, "run_times": {"this_property": ["Our DFT code, r²SCAN+rVV10 single point with Bader charges (60 atoms, 80 k-points): 24 s on 16 vCPUs (AMD EPYC)."]}}